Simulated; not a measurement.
{"layers_of": "NH2", "formula": "H2N", "series": "Only the coverage changes.", "face": "Al₃Sc(111)", "about": "Part of a network of reactions for the thermal atomic layer deposition of Al3Sc on itself. The slab was cut from the crystal at rev-vdW-DF2's lattice (a = 4.094 Å), and is 7.3 Å thick, with its lowest 50% of atoms held and Al and Sc outermost. In rev-vdW-DF2 it had the lowest surface energy of 9 endings of 5 low-index faces that aren't polar, each in its smallest cell, at chemical potentials midway between those of the film's equilibria with its two neighbouring solids. In rev-vdW-DF2's tests of this slab with Cl, CO and an adatom, a finer k-mesh than the energies' moved an energy of adsorption by up to 0.03 eV (2.3%), a wider cell (where the site was the same) by 0.04 eV (2.8%), and more held layers by 0.11 eV (7.6%), where the percentages are of those energies' mean size.", "method": "Plane-wave PAW DFT in our DFT code. rev-vdW-DF2 made the structures and vibrations, from starts that learned potentials proposed, and r²SCAN+rVV10, optB88-vdW and RPBE are single points on those structures. optB88-vdW is close kin to rev-vdW-DF2, so their agreement shows little. RPBE has no dispersion, so it binds large fragments too weakly, to the slab and to each other. A star marks what is adsorbed. Energies are electronic, with no zero-point energy unless they say so. PET-MAD ran with D3 dispersion. The slab is Al48Sc16, with its lowest 32 atoms held, in a cell of 1.16 nm² by 25 Å, with a dipole correction. Its k-mesh is 2×2 shifted for structures and 3×3 shifted for energies, which are extrapolated from a Gaussian smearing of 0.2 eV. Each energy had a search for lower electronic states. rev-vdW-DF2's also tested for a magnet, and the other methods have spin only where it found one. Each layer is the lowest that was found with every copy whole and touching the slab, and with no atom of the slab over about 1.8 Å from its site. It has to repeat with the cell, so an order that doesn't fit is missed. Copies may not come within bonding distance, of about 1.25 single bonds, except by metal, Si or B atoms, or as bare P. Nothing here tests a layer against breaking up, or against a compound of the film.", "known_errors": ["Against 9 binding energies of H, O and small molecules on Ru, Rh and Ir, derived from measurements, the mean absolute error was 0.33 eV (29% of the mean size) in rev-vdW-DF2, 0.49 (43%) in r²SCAN+rVV10, 0.33 (29%) in optB88-vdW and 0.29 (25%) in RPBE. In rev-vdW-DF2, all of them were too strong. RPBE's error is mostly that of NH₃ and two alkanes, which it binds too weakly or not at all. In rev-vdW-DF2, 7 differences between them of over 0.2 eV (0.61 on average) were 25% off, and 100% had the right sign. So rev-vdW-DF2 missed our pass mark (0.2 eV and 25%, with differences under 50% off and 85% right in sign). Trends between faces are barely tested. No measured case had a halogen, a precursor or a large ligand, or was on Mo or a compound.", "Against the 7 densest layers seen in vacuum on Ru and Rh, the mean absolute error was 0.10 of a layer (17% of the mean size) in rev-vdW-DF2, 0.14 (23%) in r²SCAN+rVV10, 0.10 (17%) in optB88-vdW and 0.08 (14%) in RPBE. Ours end where one more molecule binds by under 30 kT, partly at assumed temperatures, and Cl's and Br's were 56% and 31% too dense in rev-vdW-DF2, though slow sticking may limit the measured ones. Against 2 measured falls of binding with coverage on Ru, the mean absolute error was 0.18 eV (41% of the mean size) in rev-vdW-DF2, 0.15 (34%) in r²SCAN+rVV10, 0.18 (40%) in optB88-vdW and 0.07 (16%) in RPBE. So rev-vdW-DF2 met our pass mark (20% in the layers, and 0.2 eV and 50% in the falls). No measured case was of a large ligand, or on Mo or a compound.", "For 42 random fragments and faces, a search twice as long from another seed differed by 0.010 eV a copy on average over 216 counts (4% of their mean change with coverage), and 0.24 at worst, where no atom of the slab had moved by over 0.8 Å. Where one had, it was 0.037 eV a copy on average over 69 counts (11% of their mean change with coverage), and 0.23 at worst.", "In 54 random cases with no spin in the narrower cells, VASP's r²SCAN+rVV10 gave the changes in a copy's mean energy with coverage within 0.011 eV of this program's on average (2.4% of their mean size), and 0.05 eV at worst."], "search": "At each count the learned potential PET-MAD began 64 to 96 relaxations, of ordered and random arrangements and of changes to the lowest. Another learned potential also ranked the lowest, with short anneals. DFT relaxed up to 6 of each count, and a lower one may exist.", "reaction": "NH3(g) → NH2* + 0.5 H2(g)", "how_to_read": "A further copy's energy is the mean for those added since the row before. Structures have z from the clean slab's highest atom. Distances between copies leave out H. Only the last listed copy vibrates, with everything else still, and it needn't be a typical one.", "clean_face_in_rev-vdW-DF2": {"sides_Å": [[11.58, 0.0], [-5.79, 10.03]], "repeats_of_its_smallest_cell": 4, "work_function_eV": 4.43, "highest_atoms_Å": "Sc 0.00 0.00 -0.20; Sc -2.90 5.02 -0.20; Sc 5.79 0.00 -0.20; Sc 2.89 5.02 -0.20; Al -2.90 10.00 -0.02; Al -0.01 4.99 -0.02; Al 2.89 10.00 -0.02; Al 5.78 4.99 -0.02; Al 1.43 2.52 0.00; Al -1.46 7.53 0.00; Al 7.22 2.52 0.00; Al 4.33 7.53 0.00; Al -1.43 2.53 -0.02; Al -4.32 7.54 -0.02; Al 4.36 2.53 -0.02; Al 1.47 7.54 -0.02"}, "layers": [{"copies": 1, "per_nm²": 0.9, "each_further_copy_eV": {"rev-vdW-DF2": -1.03, "r²SCAN+rVV10": -1.1, "optB88-vdW": -1.1, "RPBE": -0.57, "range": "0.53 eV, 56% of their mean size (0.07 eV without RPBE)", "signs": "agree"}, "in_rev-vdW-DF2": {"copies_by_their_bonds": {"N to 1 Al and 1 Sc": 1}, "bonds_to_the_slab_Å": {"N–Al": "1.96", "N–Sc": "2.23"}, "mean_bader_charge_e": -0.81, "work_function_eV": 4.13, "largest_move_of_a_slab_atom_Å": 0.26, "the_last_copy's_wavenumbers_cm-1": "166 311 428 503 668 679 1495 3320 3402", "structure_Å": "N 7.01 5.12 1.52; H 6.95 4.32 2.16; H 6.94 5.97 2.09"}}, {"copies": 4, "per_nm²": 3.4, "each_further_copy_eV": {"rev-vdW-DF2": -1.03, "r²SCAN+rVV10": -1.1, "optB88-vdW": -1.1, "RPBE": -0.57, "range": "0.53 eV, 56% of their mean size (0.07 eV without RPBE)", "signs": "agree"}, "mean_of_all_copies_eV": {"rev-vdW-DF2": -1.03, "r²SCAN+rVV10": -1.1, "optB88-vdW": -1.1, "RPBE": -0.57}, "in_rev-vdW-DF2": {"copies_by_their_bonds": {"N to 1 Al and 1 Sc": 4}, "bonds_to_the_slab_Å": {"N–Al": "1.96", "N–Sc": "2.25"}, "to_the_nearest_other_copy_Å": "5.79", "mean_bader_charge_e": -0.83, "work_function_eV": 3.32, "largest_move_of_a_slab_atom_Å": 0.27, "the_last_copy's_wavenumbers_cm-1": "173 307 430 508 656 688 1488 3317 3402", "structure_Å": "N 4.07 0.10 1.51; H 3.98 -0.70 2.14; H 4.01 0.95 2.08; N 6.97 5.11 1.51; H 6.88 4.31 2.14; H 6.91 5.96 2.08; N 1.18 5.11 1.51; H 1.12 5.96 2.08; H 1.09 4.31 2.14; N 9.86 0.10 1.51; H 9.80 0.95 2.08; H 9.78 -0.70 2.14"}}, {"copies": 6, "per_nm²": 5.2, "each_further_copy_eV": {"rev-vdW-DF2": -0.79, "r²SCAN+rVV10": -0.85, "optB88-vdW": -0.85, "RPBE": -0.25, "range": "0.60 eV, 88% of their mean size (0.06 eV without RPBE)", "signs": "agree"}, "mean_of_all_copies_eV": {"rev-vdW-DF2": -0.95, "r²SCAN+rVV10": -1.02, "optB88-vdW": -1.01, "RPBE": -0.46}, "in_rev-vdW-DF2": {"copies_by_their_bonds": {"N to 1 Al and 1 Sc": 6}, "bonds_to_the_slab_Å": {"N–Al": "1.94 to 1.96", "N–Sc": "2.25 to 2.31"}, "to_the_nearest_other_copy_Å": "3.11 to 3.32", "mean_bader_charge_e": -0.83, "work_function_eV": 2.98, "largest_move_of_a_slab_atom_Å": 0.35, "the_last_copy's_wavenumbers_cm-1": "170 288 450 534 612 679 1484 3285 3383", "structure_Å": "N 4.08 0.10 1.50; H 3.99 -0.70 2.13; H 4.07 0.95 2.08; N 6.87 5.14 1.47; H 6.78 4.33 2.10; H 6.77 5.99 2.03; N 1.08 5.14 1.47; H 0.98 5.99 2.03; H 1.00 4.33 2.10; N 9.87 0.10 1.50; H 9.86 0.95 2.08; H 9.78 -0.70 2.13; N 3.65 3.39 1.46; H 4.31 3.79 2.14; H 2.93 2.89 1.98; N 9.44 3.39 1.46; H 10.10 3.79 2.14; H 8.72 2.89 1.98"}}, {"copies": 8, "per_nm²": 6.9, "each_further_copy_eV": {"rev-vdW-DF2": -0.78, "r²SCAN+rVV10": -0.85, "optB88-vdW": -0.85, "RPBE": -0.22, "range": "0.63 eV, 93% of their mean size (0.07 eV without RPBE)", "signs": "agree"}, "mean_of_all_copies_eV": {"rev-vdW-DF2": -0.91, "r²SCAN+rVV10": -0.98, "optB88-vdW": -0.97, "RPBE": -0.4}, "in_rev-vdW-DF2": {"copies_by_their_bonds": {"N to 1 Al and 1 Sc": 8}, "bonds_to_the_slab_Å": {"N–Al": "1.93 to 1.96", "N–Sc": "2.27 to 2.35"}, "to_the_nearest_other_copy_Å": "3.12 to 3.29", "mean_bader_charge_e": -0.83, "work_function_eV": 2.71, "largest_move_of_a_slab_atom_Å": 0.35, "the_last_copy's_wavenumbers_cm-1": "198 285 447 548 616 706 1492 3315 3404", "structure_Å": "N 9.85 0.08 1.44; H 9.85 0.91 2.04; H 9.79 -0.75 2.03; N 3.68 3.38 1.45; H 4.35 3.75 2.13; H 2.94 2.88 1.98; N 4.01 0.10 1.51; H 3.93 -0.69 2.16; H 3.98 0.96 2.06; N 9.47 3.35 1.45; H 10.14 3.70 2.15; H 8.74 2.83 1.95; N 1.07 5.13 1.42; H 1.11 5.99 1.97; H 1.06 4.33 2.06; N -1.89 6.58 1.45; H -2.59 6.96 2.09; H -1.15 6.14 2.01; N 6.82 5.14 1.47; H 6.75 4.33 2.10; H 6.69 5.99 2.04; N 0.81 8.39 1.46; H 1.46 8.82 2.13; H 0.07 7.93 1.99"}}, {"copies": 10, "per_nm²": 8.6, "each_further_copy_eV": {"rev-vdW-DF2": -0.75, "r²SCAN+rVV10": -0.81, "optB88-vdW": -0.83, "RPBE": -0.15, "range": "0.68 eV, 107% of their mean size (0.08 eV without RPBE)", "signs": "agree"}, "mean_of_all_copies_eV": {"rev-vdW-DF2": -0.88, "r²SCAN+rVV10": -0.94, "optB88-vdW": -0.95, "RPBE": -0.35}, "in_rev-vdW-DF2": {"copies_by_their_bonds": {"N to 1 Al and 1 Sc": 10}, "bonds_to_the_slab_Å": {"N–Al": "1.93 to 1.95", "N–Sc": "2.31 to 2.37"}, "to_the_nearest_other_copy_Å": "3.15 to 3.23", "mean_bader_charge_e": -0.83, "work_function_eV": 2.51, "largest_move_of_a_slab_atom_Å": 0.33, "the_last_copy's_wavenumbers_cm-1": "209 284 449 560 614 692 1488 3314 3396", "structure_Å": "N 3.92 0.08 1.46; H 3.88 -0.73 2.09; H 3.80 0.93 2.03; N 9.75 0.09 1.41; H 9.78 -0.70 2.06; H 9.78 0.96 1.95; N 6.62 8.42 1.42; H 7.29 8.87 2.05; H 5.87 8.00 1.99; N 1.07 5.12 1.41; H 1.07 4.31 2.04; H 1.07 5.98 1.98; N 3.88 6.57 1.40; H 3.18 6.94 2.05; H 4.62 6.11 1.95; N -1.87 6.58 1.44; H -2.58 6.93 2.09; H -1.12 6.14 1.99; N 6.79 1.57 1.43; H 6.09 1.97 2.06; H 7.52 1.12 2.00; N 6.83 5.15 1.46; H 6.82 4.38 2.13; H 6.82 6.03 1.98; N 0.84 8.38 1.41; H 1.51 8.82 2.06; H 0.09 7.96 1.97; N 9.50 3.35 1.46; H 10.17 3.74 2.14; H 8.75 2.89 1.98"}}, {"copies": 12, "per_nm²": 10.3, "each_further_copy_eV": {"rev-vdW-DF2": -0.76, "r²SCAN+rVV10": -0.81, "optB88-vdW": -0.85, "RPBE": -0.15, "range": "0.70 eV, 109% of their mean size (0.09 eV without RPBE)", "signs": "agree"}, "mean_of_all_copies_eV": {"rev-vdW-DF2": -0.86, "r²SCAN+rVV10": -0.92, "optB88-vdW": -0.93, "RPBE": -0.32}, "in_rev-vdW-DF2": {"copies_by_their_bonds": {"N to 1 Al and 1 Sc": 12}, "bonds_to_the_slab_Å": {"N–Al": "1.93 to 1.94", "N–Sc": "2.36 to 2.37"}, "to_the_nearest_other_copy_Å": "3.23 to 3.24", "mean_bader_charge_e": -0.83, "work_function_eV": 2.36, "largest_move_of_a_slab_atom_Å": 0.31, "the_last_copy's_wavenumbers_cm-1": "207 270 448 577 610 684 1483 3308 3394", "structure_Å": "N 9.71 0.10 1.42; H 9.75 -0.70 2.07; H 9.73 0.96 1.97; N 6.63 8.37 1.42; H 7.30 8.80 2.06; H 5.87 7.96 1.97; N 3.73 3.36 1.42; H 4.40 3.79 2.06; H 2.97 2.94 1.97; N 3.92 0.10 1.42; H 3.96 -0.70 2.07; H 3.94 0.96 1.97; N 9.52 3.36 1.42; H 10.19 3.79 2.06; H 8.77 2.94 1.97; N 1.02 5.11 1.42; H 1.06 4.32 2.06; H 1.04 5.98 1.97; N 3.91 6.59 1.41; H 3.20 6.96 2.06; H 4.65 6.14 1.96; N -1.88 6.59 1.41; H -2.59 6.96 2.06; H -1.14 6.14 1.96; N 6.82 5.11 1.42; H 6.85 4.32 2.07; H 6.83 5.98 1.97; N 0.84 8.37 1.42; H 1.51 8.80 2.06; H 0.08 7.96 1.97; N 6.80 1.58 1.41; H 6.10 1.94 2.06; H 7.54 1.13 1.96; N 1.01 1.58 1.41; H 0.30 1.94 2.06; H 1.75 1.13 1.97"}}, {"copies": 13, "per_nm²": 11.2, "each_further_copy_eV": {"rev-vdW-DF2": 1.59, "r²SCAN+rVV10": 1.63, "optB88-vdW": 1.51, "RPBE": 2.35, "range": "0.84 eV, 47% of their mean size (0.12 eV without RPBE)", "signs": "agree"}, "mean_of_all_copies_eV": {"rev-vdW-DF2": -0.67, "r²SCAN+rVV10": -0.72, "optB88-vdW": -0.74, "RPBE": -0.11}, "in_rev-vdW-DF2": {"copies_by_their_bonds": {"N to 1 Al and 1 Sc": 11, "N to 1 Al": 1, "N to 2 Al and 1 Sc": 1}, "bonds_to_the_slab_Å": {"N–Al": "1.92 to 1.98", "N–Sc": "2.28 to 2.48"}, "to_the_nearest_other_copy_Å": "2.58 to 3.22", "mean_bader_charge_e": -0.83, "work_function_eV": 2.39, "largest_move_of_a_slab_atom_Å": 0.77, "the_last_copy_is_bonded": "N to 1 Al and 1 Sc", "the_last_copy's_wavenumbers_cm-1": "222 312 449 520 588 668 1495 3336 3412", "structure_Å": "N 3.85 0.01 1.36; H 3.91 0.84 1.96; H 3.92 -0.83 1.95; N 4.03 6.25 1.47; H 3.37 6.55 2.20; H 4.83 5.81 1.95; N 6.82 8.38 1.40; H 7.55 8.82 1.96; H 6.22 7.84 2.04; N 0.88 8.48 1.38; H 1.46 9.01 2.05; H 0.11 8.05 1.91; N 8.66 0.80 2.40; H 9.45 0.45 2.95; H 8.32 1.62 2.90; N 1.02 5.18 1.42; H 1.04 6.04 1.96; H 1.11 4.39 2.07; N 0.92 1.52 1.36; H 0.23 1.94 1.98; H 1.63 1.05 1.94; N 4.07 8.98 1.06; H 3.32 8.62 1.65; H 4.83 9.11 1.75; N 3.58 3.26 1.37; H 4.11 3.81 2.05; H 2.82 2.78 1.87; N 6.87 5.06 1.40; H 6.87 4.23 2.01; H 6.95 5.89 2.00; N -1.89 6.68 1.38; H -2.63 7.04 1.99; H -1.18 6.22 1.96; N 6.30 1.79 1.41; H 6.79 1.25 2.13; H 5.48 2.23 1.85; N 9.73 3.60 1.43; H 10.46 4.05 1.98; H 9.14 3.06 2.07"}}, {"copies": 14, "per_nm²": 12.1, "each_further_copy_eV": {"rev-vdW-DF2": 1.13, "r²SCAN+rVV10": 1.01, "optB88-vdW": 1.13, "RPBE": 1.94, "range": "0.93 eV, 71% of their mean size (0.12 eV without RPBE)", "signs": "agree"}, "mean_of_all_copies_eV": {"rev-vdW-DF2": -0.54, "r²SCAN+rVV10": -0.6, "optB88-vdW": -0.61, "RPBE": 0.04}, "in_rev-vdW-DF2": {"copies_by_their_bonds": {"N to 1 Al and 1 Sc": 11, "N to 1 Al": 2, "H to 1 Sc; N to 2 Al and 1 Sc": 1}, "bonds_to_the_slab_Å": {"H–Sc": "2.27", "N–Al": "1.89 to 2.03", "N–Sc": "2.19 to 2.43"}, "to_the_nearest_other_copy_Å": "2.67 to 2.99", "mean_bader_charge_e": -0.82, "work_function_eV": 2.41, "largest_move_of_a_slab_atom_Å": 0.41, "the_last_copy_is_bonded": "N to 1 Al and 1 Sc", "the_last_copy's_wavenumbers_cm-1": "274 401 437 555 662 701 1465 3337 3414", "structure_Å": "N 4.08 6.15 1.47; H 3.61 6.61 2.25; H 4.89 5.66 1.86; N 3.77 3.20 1.39; H 4.36 3.70 2.06; H 2.99 2.78 1.90; N 1.36 1.44 1.28; H 0.76 1.59 2.09; H 2.21 0.99 1.63; N 1.00 4.65 1.41; H 0.85 5.33 2.16; H 1.02 3.72 1.85; N -1.80 10.05 1.29; H -1.63 10.89 1.86; H -1.74 9.22 1.89; N 6.93 5.38 1.25; H 7.00 4.56 1.89; H 6.87 6.26 1.76; N 10.30 1.22 1.70; H 10.66 1.81 2.46; H 9.36 0.94 2.04; N 1.43 7.47 1.77; H 0.56 7.73 2.24; H 1.81 6.66 2.26; N 3.80 8.80 0.88; H 2.99 8.36 1.40; H 4.35 9.19 1.66; N 7.00 2.78 1.99; H 6.07 2.62 2.39; H 7.69 2.45 2.68; N 6.67 8.44 1.44; H 7.38 8.87 2.03; H 6.01 7.95 2.06; N -1.88 6.85 1.38; H -2.66 7.12 1.98; H -1.18 6.38 1.97; N 7.22 0.11 1.33; H 7.29 -0.69 1.97; H 7.04 0.97 1.85; N -1.94 3.92 1.49; H -2.67 3.76 2.19; H -1.10 4.25 1.97"}}, {"copies": 16, "per_nm²": 13.8, "mean_of_all_copies_eV": {"rev-vdW-DF2": -0.29, "r²SCAN+rVV10": -0.33, "optB88-vdW": -0.36, "RPBE": 0.31}, "in_rev-vdW-DF2": {"copies_by_their_bonds": {"N to 1 Al and 1 Sc": 7, "N to 1 Al": 3, "H to 1 Sc; N to 2 Al and 1 Sc": 3, "N to 2 Al and 1 Sc": 2, "N to 2 Al": 1}, "bonds_to_the_slab_Å": {"H–Sc": "2.18 to 2.26", "N–Al": "1.90 to 2.14", "N–Sc": "2.22 to 2.60"}, "to_the_nearest_other_copy_Å": "2.59 to 2.95", "mean_bader_charge_e": -0.85, "work_function_eV": 2.25, "largest_move_of_a_slab_atom_Å": 0.86, "the_last_copy_is_bonded": "N to 2 Al and 1 Sc", "the_last_copy's_wavenumbers_cm-1": "300 380 438 503 841 935 1497 3225 3276", "structure_Å": "N -0.47 1.55 1.35; H 0.31 1.82 1.97; H -1.29 1.42 1.98; N 2.44 6.40 1.40; H 3.24 6.69 2.01; H 1.60 6.43 1.99; N 5.07 6.96 2.22; H 5.31 6.07 2.65; H 5.43 7.69 2.83; N 2.48 2.07 1.91; H 2.42 1.13 2.31; H 2.46 2.73 2.70; N -3.71 6.50 1.26; H -4.49 6.24 1.87; H -2.90 6.71 1.84; N 5.26 1.35 1.89; H 4.80 0.87 2.67; H 6.27 1.27 2.04; N 8.41 1.03 2.22; H 7.87 1.81 2.60; H 8.70 0.47 3.02; N -0.37 6.14 2.16; H -1.05 6.83 2.47; H -0.09 5.59 2.98; N -1.76 8.74 1.17; H -2.51 8.61 1.85; H -0.92 9.01 1.70; N 6.79 3.76 1.01; H 6.31 3.22 1.74; H 7.66 4.11 1.47; N -4.44 9.48 1.50; H -4.43 8.52 1.87; H -4.78 10.09 2.25; N 4.25 4.16 1.35; H 4.91 4.27 2.13; H 3.44 4.71 1.70; N 0.94 8.75 1.37; H 0.51 8.03 1.98; H 1.51 9.35 1.98; N -2.09 3.83 1.41; H -2.45 3.12 2.06; H -1.54 4.51 1.96; N 0.89 4.08 1.02; H 0.21 3.62 1.64; H 1.55 4.52 1.69; N 3.95 9.06 1.06; H 3.26 8.52 1.60; H 4.55 9.45 1.80"}}], "denser_layers": "With 17 copies PET-MAD's relaxations left no such layer: two copies came within bonding distance (29 starts); one of the slab's atoms left its site (3 starts). DFT didn't try that count. So the last row is where the search ended, and a real layer may saturate before or after it.", "lower_structures": ["In rev-vdW-DF2, with 16 in the cell, a start in which two copies came within bonding distance ended 2.54 eV a cell lower, so that layer is at best metastable."], "whether_the_methods_agree_on_further_copies": {"margin_eV": 0.05, "on_each_member's_sign": {"agree": 8, "disagree": 0}, "on_each_pair's_order": {"agree": 21, "disagree": 0, "too_close_to_tell": 7}}, "doubts": ["Some of these results are doubtful; see the notes after them."], "notes_on_the_results": {"doubts": ["With 16 in the cell, atoms of the slab move by up to 0.9 Å, which the listed structures don't show. So those energies include a lifting of atoms or a rebuilding of the face, which wasn't searched for itself. They can lie several eV a cell above the lowest, so no further copy's energy is listed between such a row and the next."]}, "run_times": ["a search for a fragment's layers with the learned potential PET-MAD (124 atoms): 3,127 s on 16 vCPUs (AMD EPYC).", "anneals by molecular dynamics, and relaxations with a learned potential, and not DFT, 9 runs (67 to 112 atoms): 73 to 115 s each on one shared H100.", "relaxations with a learned potential, and not DFT, 9 runs (67 to 112 atoms): 1 to 3 s each on one shared H100.", "rev-vdW-DF2 relaxation of a slab in our DFT code, 36 runs (64 to 112 atoms): 17 to 383 s each on 16 vCPUs (AMD EPYC).", "rev-vdW-DF2 single point on a slab in our DFT code, with a search for lower electronic states, 11 runs (64 to 112 atoms): 14 to 219 s each on 16 vCPUs (AMD EPYC).", "r²SCAN+rVV10 single point on a slab in our DFT code, with a search for lower electronic states, 10 runs (64 to 112 atoms): 59 to 153 s each on 16 vCPUs (AMD EPYC).", "optB88-vdW single point on a slab in our DFT code, with a search for lower electronic states, 10 runs (64 to 112 atoms): 23 to 45 s each on 16 vCPUs (AMD EPYC).", "RPBE single point on a slab in our DFT code, with a search for lower electronic states, 10 runs (64 to 112 atoms): 12 to 35 s each on 16 vCPUs (AMD EPYC).", "rev-vdW-DF2 force constants of an adsorbate by finite differences in our DFT code, 9 runs (67 to 112 atoms): 158 to 233 s each on 16 vCPUs (AMD EPYC)."]}